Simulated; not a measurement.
{"formula": "C8H17NSSi", "space_group": "P-1", "property": "refractive index and optical absorption", "method": {"name": "r²SCAN+rVV10 by independent particles, moved to HSE06's gap, without excitons, local fields, phonons or spin–orbit coupling", "program": "dft", "known_error": "In our tests on three crystals of molecules or rare-gas atoms the refractive index was 6 to 9% too high, partly because their relaxed cells are denser than the measured ones."}, "notes": ["Local fields, which are strong in a molecule or a molecular ion, would lower the index most along its bonds, and can halve the birefringence.", "The onsets rest on HSE06's gap, which is too narrow in such crystals, and leave out excitons, which lower a real edge and so take back much of that error, or reverse it. In our two tests, that gap lay 0.3 and 0.4 eV above the measured edge of absorption.", "Coordinates of k are in the reciprocal axes of the conventional cell.", "The remaining notes are on the crystal's structure and ground state.", "In a crystal of molecules, the gap in r²SCAN+rVV10 was typically 35 to 45% narrower than by G₀W₀ in our tests."], "structure": {"cell": {"a": 6.269, "b": 6.878, "c": 13.799, "alpha": 92.13, "beta": 99.26, "gamma": 112.98}, "sites": [["N", "2i", 0.1029, 0.3353, 0.1254], ["H", "2i", 0.0815, 0.7797, 0.5199], ["H", "2i", 0.1228, 0.159, 0.5633], ["H", "2i", 0.0823, 0.8892, 0.7864], ["H", "2i", 0.1564, 0.4249, 0.5589], ["H", "2i", 0.1736, 0.4115, 0.3553], ["H", "2i", 0.218, 0.2703, 0.772], ["H", "2i", 0.2064, 0.4424, 0.9199], ["H", "2i", 0.2319, 0.0989, 0.12], ["H", "2i", 0.1722, 0.963, 0.9155], ["H", "2i", 0.2516, 0.772, 0.8592], ["H", "2i", 0.3464, 0.3039, 0.0433], ["H", "2i", 0.3062, 0.158, 0.345], ["H", "2i", 0.4187, 0.5887, 0.3098], ["H", "2i", 0.4129, 0.6067, 0.4372], ["H", "2i", 0.4466, 0.3553, 0.1722], ["H", "2i", 0.489, 0.0519, 0.2981], ["H", "2i", 0.4983, 0.9139, 0.5728], ["Si", "2i", 0.1546, 0.7634, 0.3474], ["C", "2i", 0.0262, 0.2615, 0.5544], ["C", "2i", 0.063, 0.3065, 0.7716], ["C", "2i", 0.0608, 0.4031, 0.8571], ["C", "2i", 0.1337, 0.5376, 0.1244], ["C", "2i", 0.1139, 0.8309, 0.8577], ["C", "2i", 0.2924, 0.2688, 0.1143], ["C", "2i", 0.3042, 0.5753, 0.3633], ["C", "2i", 0.3834, 0.0411, 0.3551], ["S", "2i", 0.3792, 0.7295, 0.1014]], "relaxed_in": "r²SCAN+rVV10", "starting_structure": "a measured one from the Crystallography Open Database"}, "values": {"refractive_index_at_long_wavelengths": 1.68, "electronic_permittivity": 2.83, "refractive_index_at_589_nm": 1.72, "refractive_index_at_589_nm_by_polarisation": {"at 46° from c": 1.63, "at 46° from b": 1.73, "at 52° from b": 1.8}, "birefringence_at_long_wavelengths": 0.139, "birefringence_at_589_nm": 0.169, "abbe_number": 25, "onset_of_direct_absorption_at_1_per_μm_eV": 4.0, "onset_above_band_gap_eV": 0.12, "onset_of_direct_absorption_at_10_per_μm_eV": 4.65, "direct_absorption_at_589_nm_per_μm": 0, "efficiency_of_an_ideal_solar_cell_0.5_μm_thick_by_direct_absorption_percent": 0.0}, "ground_state": {"method": "r²SCAN+rVV10", "program": "dft", "energy_above_hull_meV_per_atom": 181, "magnetic_order": "none"}, "notes_on_the_results": {"notes": ["Every transition is moved up by 0.88 eV, which makes the least direct gap 3.91 eV, as in HSE06. The band gap in HSE06 is 3.89 eV, and without phonons nothing is absorbed between the two.", "The transition across r²SCAN+rVV10's least direct gap, at the zone-boundary point k = (0.5, 0, −0.5), is forbidden or nearly so: its Kane energy 2|p|²/m is under 0.01 eV. The first transition at that point whose mean Kane energy is 1 eV or more lies 0.76 eV higher.", "Some polarisation reaches 1 per μm at 3.98 eV, and at 4.40 eV all of them do, a spread of 0.42 eV. The first polarisation lies at 12° from a and the last at 39° from b, 84° apart.", "Up to 11 eV, the mean ε₂, smoothed by 0.1 eV, has peaks of 3.7 at 4.8 eV, 2.2 at 6.5 eV and 1.3 at 7.5 eV.", "The remaining notes are on the crystal's structure and ground state.", "Its volume ends 6% smaller than in the measured structure from which it began. The calculation leaves out thermal and zero-point expansion."]}, "run_times": {"this_property": ["HSE06 single point with band energies (56 atoms, 24 k-points, bands at 5 k-points): 53 s on 32 vCPUs (Intel Xeon).", "r²SCAN+rVV10 single point with independent-particle optics (56 atoms, 32 k-points, 197 bands, k·p interpolation between the k-points): 38 s on 16 vCPUs (Intel Xeon).", "r²SCAN+rVV10 single point with independent-particle optics (56 atoms, 32 k-points, 1 k-point for the optics, 78 empty bands): 25 s on 16 vCPUs (AMD EPYC).", "Together these used 45 vCPU-minutes."]}}